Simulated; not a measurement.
{"material": "amorphous SiO₂/largely crystalline HfO₂ with an oxide layer of 50% C and 50% Y", "family": "dipole layers between amorphous silica and largely crystalline hafnia", "design": {"dopant": "Y", "codopant": "C", "share": 50}, "added_cations_1e14_per_cm2": {"C": 3.63, "Y": 3.63}, "method": "Learned potentials made this structure. NEP89 quenched the two films, and PET-MAD relaxed them, and then, with every mass set to 25 u, melted the middle of the stack at 5000 K, held it at 3200 K for 4.5 ps, cooled it to 1400 K in 9 ps and then to 100 K, and relaxed it. r²SCAN at 500 eV (PAW, Γ point, dipole correction) then relaxed it for up to 12 steps, towards 0.12 eV/Å. Atoms tagged 0 stayed where the potentials put them, and those tagged 2 moved as one body. The undoped stacks' and crystalline oxides' values were calculated beforehand in the DFT code, with the same PAW files. A threshold shift is the vacuum step of a blank, which is the same stack with a layer of HfO₂, less this stack's. In trials with C alone, no chain of bonds joined the silica to the hafnia in 12 of 16 cells. The shift of such a cell is that of two separate faces with the oxide between them, and not of a bonded gate stack. About half of the carbon was free CO₂.", "check_against_measurements": "This method missed its check: for six elements, differences between mean shifts were 0.32 V off, where 0.25 was allowed and predicting no change gives 0.44. That supports a large change's direction, and not its size. The other quantities are unchecked. No measured shift was compared for C. Measured with Y alone, in other stacks: −0.14 V for 0.1 nm of its oxide, and −0.22 V for 0.7 nm (Zheng et al., IEEE Transactions on Electron Devices, 2022).", "limits": "There is no silicon channel, gate metal or fixed charge, and the layer was put at the interface by hand. The potentials have no explicit long-range electrostatics. PET-MAD's energies favour large dipoles more than r²SCAN's do, so it probably exaggerates differences between layers. The slab's free faces can set its gap. The melt's height is fixed by an assumed volume for each oxide, which the added thickness mostly repeats.", "note": "This is one small glass. Its step scatters from glass to glass by 0.6 to 1.2 V, depending on the layer, so only the mean of many is a prediction. A state's shares are as the DFT code divides it among the atoms, and another division would give other shares.", "zero_of_the_shifts": "The blank only adds HfO₂ to HfO₂, which should shift nothing, yet its vacuum step lies 0.26 ± 0.05 V from that of the stack with no layer, for an unknown cause. So the zero of these shifts is unsure by about that much, and those from the blank were mostly more negative than the measured ones.", "threshold_shift_of_all_cells_V": {"mean": -0.481, "standard_error": 0.088, "cells": 124, "mean_from_the_stack_with_no_layer": -0.215}, "r2SCAN": {"vacuum_step_hafnia_less_silica_eV": 1.046, "slab_gap_eV": 2.184, "highest_filled_state_shares": {"O": 0.94, "Si": 0.0, "Hf": 0.01, "C": 0.03, "Y": 0.02}, "lowest_empty_state_shares": {"O": 0.4, "Si": 0.07, "Hf": 0.0, "C": 0.01, "Y": 0.52}, "threshold_shift_V": -2.072, "largest_force_left_eV_per_angstrom": 0.884, "dopants": {"C": {"effective_coordination_number": 2.19, "oxygen_bond_angstrom": 1.189, "share_of_its_oxygens_on_Si": 0.0, "share_of_its_oxygens_on_Hf": 0.22}, "Y": {"effective_coordination_number": 4.41, "oxygen_bond_angstrom": 2.231, "share_of_its_oxygens_on_Si": 0.53, "share_of_its_oxygens_on_Hf": 0.29}}, "Si_O_Si_bridges": 44, "oxygens_on_one_Si": 8, "O_O_bonds": 0}, "structure_from_the_learned_potentials": {"cell_angstrom": [10.5, 10.5, 30.0], "elements": "O Si O Si O O O O O O Si O Si O O O O Si O Si O O O Si O O Si O O O O Si Si Si O O Si O Si O O O O O O O Si Si Si O Si O Si Si O Si O O O O Si O Si Si O O O O O O Si O O Hf O O O O O O O Hf O O Hf O O Hf Hf Hf Hf O O O O O Hf O O O O O Hf O Hf Hf Hf O Hf O Hf Hf O O O Hf O Hf Hf O O O O Hf O O O O O O Hf O O Hf O O Hf O O Hf Hf O O O C Y O O O Y O O O C Y O O O O O O C C Y O O", "tags": "1000110001011011010110111001100111110001110011100010011110000100000001001121121222111222111222112121122121211221121121122122122221122211211222111111111111111111111111", "positions_angstrom": [[0.782, 0.688, 10.596], [8.499, 0.38, 6.539], [6.005, 5.307, 8.131], [9.253, 5.872, 7.074], [6.715, 2.152, 12.369], [6.672, 3.691, 10.261], [2.183, 1.842, 8.319], [8.112, 10.235, 7.982], [0.698, 2.908, 6.399], [6.707, 8.974, 9.579], [9.8, 2.844, 7.246], [0.285, 5.508, 9.846], [10.159, 1.746, 10.196], [5.594, 0.103, 7.512], [2.22, 4.22, 11.207], [8.642, 1.252, 10.63], [1.512, 9.627, 7.988], [6.339, 8.931, 11.159], [10.091, 1.973, 8.582], [9.551, 6.57, 9.875], [4.187, 3.981, 9.605], [7.318, 10.379, 5.526], [5.878, 0.875, 9.746], [3.724, 4.713, 11.039], [8.25, 2.613, 20.75], [7.854, 5.862, 6.241], [1.434, 7.113, 6.224], [9.639, 10.452, 15.393], [2.706, 8.414, 9.952], [1.994, 0.681, 5.959], [9.397, 4.352, 7.612], [10.126, 6.984, 12.647], [10.148, 1.079, 14.308], [0.637, 4.578, 11.139], [0.138, 8.118, 13.631], [6.58, 7.458, 11.781], [5.011, 2.874, 6.324], [5.503, 6.865, 6.023], [4.252, 7.87, 6.031], [8.272, 5.894, 10.599], [0.366, 5.533, 12.443], [10.38, 2.343, 15.277], [9.069, 6.907, 8.337], [4.816, 9.271, 5.315], [10.067, 7.677, 11.057], [3.957, 6.308, 11.048], [6.279, 3.595, 11.858], [2.5, 8.381, 8.38], [2.096, 2.129, 6.715], [8.59, 2.023, 6.516], [3.539, 7.898, 11.29], [5.71, 4.23, 5.742], [5.738, 3.947, 9.007], [7.557, 6.222, 12.028], [6.905, 4.865, 12.594], [7.861, 1.016, 12.034], [10.357, 3.187, 11.005], [1.685, 7.072, 7.844], [0.053, 6.23, 6.106], [9.991, 10.393, 6.232], [1.025, 9.971, 6.458], [4.661, 3.828, 12.042], [6.66, 10.376, 8.694], [6.28, 5.552, 6.53], [3.852, 8.416, 7.498], [5.303, 1.534, 5.442], [3.381, 3.003, 6.29], [5.571, 2.79, 7.868], [1.128, 8.597, 5.629], [8.954, 1.133, 13.185], [5.718, 0.02, 5.889], [2.946, 6.941, 5.538], [3.026, 0.09, 19.049], [8.123, 9.261, 19.28], [6.431, 9.182, 22.865], [4.796, 4.307, 16.938], [1.191, 5.291, 21.034], [6.428, 3.936, 22.866], [1.134, 0.05, 20.881], [8.181, 3.609, 24.677], [8.18, 8.861, 24.678], [4.678, 5.05, 23.16], [0.997, 0.565, 13.588], [1.232, 7.788, 20.745], [9.919, 1.423, 20.538], [9.929, 9.184, 22.861], [1.187, 1.167, 24.625], [8.179, 10.298, 23.151], [2.926, 1.445, 20.504], [1.318, 9.237, 19.191], [8.167, 4.1, 19.403], [9.932, 1.209, 22.67], [4.681, 1.167, 24.624], [2.927, 3.937, 22.867], [2.566, 8.166, 12.484], [9.978, 8.141, 18.98], [4.681, 10.297, 23.152], [4.683, 0.057, 21.033], [1.178, 3.607, 24.685], [6.487, 5.332, 19.056], [4.675, 5.831, 15.203], [6.43, 6.46, 22.675], [2.929, 7.713, 24.256], [8.172, 5.289, 21.021], [2.929, 2.46, 24.252], [6.453, 1.452, 20.507], [9.93, 2.463, 24.253], [4.194, 1.283, 14.161], [9.963, 6.756, 20.51], [1.175, 8.86, 24.679], [1.18, 5.048, 23.159], [1.208, 4.059, 19.44], [1.155, 2.59, 20.813], [2.932, 1.214, 22.664], [6.382, 0.08, 19.077], [2.954, 6.705, 20.521], [4.675, 3.607, 24.68], [4.692, 4.029, 19.336], [4.714, 9.286, 19.428], [9.933, 3.932, 22.866], [8.172, 1.17, 24.622], [4.69, 5.271, 20.969], [1.186, 6.42, 24.628], [1.178, 10.3, 23.151], [6.374, 8.102, 19.078], [2.934, 6.463, 22.672], [2.928, 9.188, 22.87], [9.929, 6.459, 22.675], [8.181, 6.419, 24.63], [8.201, 7.805, 20.765], [6.434, 6.712, 20.547], [6.428, 1.21, 22.666], [4.681, 8.857, 24.678], [6.43, 7.711, 24.257], [6.469, 2.889, 18.98], [8.173, 0.068, 21.011], [9.93, 7.716, 24.254], [2.904, 5.313, 19.043], [4.67, 7.829, 20.876], [6.428, 2.462, 24.25], [8.182, 5.049, 23.157], [4.68, 6.417, 24.634], [9.934, 5.287, 19.078], [4.676, 2.571, 20.74], [3.816, 1.212, 13.085], [3.782, 1.497, 9.606], [2.885, 2.862, 18.951], [6.167, 8.335, 16.34], [8.636, 6.641, 13.12], [0.997, 9.623, 12.104], [9.67, 0.225, 18.954], [4.728, 9.012, 11.317], [0.963, 9.666, 17.241], [1.452, 5.298, 15.184], [10.074, 8.444, 15.976], [2.095, 4.492, 14.672], [10.069, 2.797, 18.763], [3.447, 1.13, 11.973], [8.14, 7.363, 15.84], [0.823, 6.116, 15.728], [3.023, 8.094, 18.958], [4.745, 5.09, 16.074], [7.375, 8.229, 16.433], [10.477, 1.148, 17.109], [8.136, 9.092, 17.194], [7.132, 10.056, 12.019]]}, "structure_after_r2SCAN": {"cell_angstrom": [10.5, 10.5, 30.0], "elements": "O Si O Si O O O O O O Si O Si O O O O Si O Si O O O Si O O Si O O O O Si Si Si O O Si O Si O O O O O O O Si Si Si O Si O Si Si O Si O O O O Si O Si Si O O O O O O Si O O Hf O O O O O O O Hf O O Hf O O Hf Hf Hf Hf O O O O O Hf O O O O O Hf O Hf Hf Hf O Hf O Hf Hf O O O Hf O Hf Hf O O O O Hf O O O O O O Hf O O Hf O O Hf O O Hf Hf O O O C Y O O O Y O O O C Y O O O O O O C C Y O O", "tags": "1000110001011011010110111001100111110001110011100010011110000100000001001121121222111222111222112121122121211221121121122122122221122211211222111111111111111111111111", "positions_angstrom": [[0.846, 0.648, 10.545], [8.499, 0.38, 6.539], [6.005, 5.307, 8.131], [9.253, 5.872, 7.074], [6.753, 2.091, 12.365], [6.663, 3.615, 10.243], [2.183, 1.842, 8.319], [8.112, 10.235, 7.982], [0.698, 2.908, 6.399], [6.719, 8.98, 9.58], [9.8, 2.844, 7.246], [0.298, 5.434, 9.804], [10.19, 1.691, 10.191], [5.594, 0.103, 7.512], [2.24, 4.101, 11.127], [8.694, 1.168, 10.656], [1.512, 9.627, 7.988], [6.386, 8.882, 11.171], [10.091, 1.973, 8.582], [9.551, 6.485, 9.863], [4.189, 4.011, 9.562], [7.318, 10.379, 5.526], [5.819, 0.856, 9.742], [3.728, 4.654, 11.024], [8.33, 2.237, 20.534], [7.854, 5.862, 6.241], [1.434, 7.113, 6.224], [9.767, 10.333, 15.363], [2.757, 8.372, 9.94], [1.994, 0.681, 5.959], [9.397, 4.352, 7.612], [10.164, 6.87, 12.635], [10.207, 1.01, 14.331], [0.669, 4.507, 11.099], [0.116, 8.038, 13.592], [6.717, 7.411, 11.737], [5.011, 2.874, 6.324], [5.503, 6.865, 6.023], [4.252, 7.87, 6.031], [8.294, 5.754, 10.572], [0.483, 5.468, 12.399], [10.541, 2.224, 15.314], [9.069, 6.907, 8.337], [4.816, 9.271, 5.315], [10.043, 7.574, 11.046], [3.954, 6.243, 11.094], [6.266, 3.503, 11.837], [2.5, 8.381, 8.38], [2.096, 2.129, 6.715], [8.59, 2.023, 6.516], [3.555, 7.848, 11.305], [5.71, 4.23, 5.742], [5.738, 3.947, 9.007], [7.595, 6.115, 12.013], [6.826, 4.814, 12.544], [7.91, 0.958, 12.072], [10.364, 3.128, 11.0], [1.685, 7.072, 7.844], [0.053, 6.23, 6.106], [9.991, 10.393, 6.232], [1.025, 9.971, 6.458], [4.637, 3.683, 11.978], [6.66, 10.376, 8.694], [6.28, 5.552, 6.53], [3.852, 8.416, 7.498], [5.303, 1.534, 5.442], [3.381, 3.003, 6.29], [5.571, 2.79, 7.868], [1.128, 8.597, 5.629], [8.975, 1.11, 13.238], [5.718, 0.02, 5.889], [2.946, 6.941, 5.538], [3.042, -0.274, 18.818], [8.2, 8.918, 19.154], [6.508, 8.806, 22.666], [4.829, 3.946, 16.746], [1.258, 4.94, 20.831], [6.506, 3.559, 22.667], [1.241, -0.326, 20.718], [8.259, 3.233, 24.478], [8.258, 8.484, 24.479], [4.756, 4.673, 22.961], [1.012, 0.538, 13.49], [1.255, 7.42, 20.491], [10.023, 1.054, 20.374], [10.007, 8.807, 22.662], [1.265, 0.791, 24.426], [8.257, 9.922, 22.953], [2.998, 1.048, 20.32], [1.365, 8.87, 18.998], [8.229, 3.717, 19.198], [10.01, 0.832, 22.472], [4.759, 0.791, 24.425], [3.004, 3.56, 22.668], [2.544, 8.124, 12.458], [9.981, 7.716, 18.646], [4.759, 9.921, 22.954], [4.728, -0.319, 20.799], [1.255, 3.231, 24.486], [6.551, 4.957, 18.849], [5.036, 5.57, 15.115], [6.508, 6.083, 22.476], [3.007, 7.337, 24.057], [8.247, 4.916, 20.802], [3.007, 2.084, 24.053], [6.511, 1.098, 20.33], [10.008, 2.086, 24.054], [3.653, 1.575, 14.276], [10.016, 6.36, 20.29], [1.253, 8.484, 24.48], [1.257, 4.671, 22.96], [1.292, 3.682, 19.276], [1.247, 2.228, 20.663], [3.01, 0.837, 22.465], [6.472, -0.279, 18.93], [3.022, 6.349, 20.32], [4.753, 3.231, 24.481], [4.756, 3.658, 19.152], [4.795, 8.908, 19.161], [10.01, 3.556, 22.667], [8.25, 0.794, 24.423], [4.767, 4.916, 20.766], [1.264, 6.043, 24.429], [1.256, 9.923, 22.952], [6.492, 7.731, 18.892], [3.012, 6.087, 22.473], [3.006, 8.811, 22.671], [10.007, 6.083, 22.476], [8.259, 6.043, 24.431], [8.298, 7.439, 20.592], [6.508, 6.336, 20.351], [6.506, 0.833, 22.467], [4.759, 8.48, 24.479], [6.508, 7.335, 24.058], [6.521, 2.512, 18.793], [8.279, -0.286, 20.806], [10.008, 7.339, 24.055], [2.978, 4.937, 18.855], [4.745, 7.469, 20.632], [6.505, 2.086, 24.051], [8.259, 4.673, 22.958], [4.758, 6.04, 24.435], [10.006, 4.881, 18.864], [4.729, 2.21, 20.555], [3.457, 1.301, 13.19], [3.702, 1.482, 9.708], [2.928, 2.464, 18.741], [5.924, 8.621, 16.39], [8.713, 6.393, 13.103], [0.967, 9.544, 12.093], [9.916, -0.2, 18.796], [4.778, 8.905, 11.351], [1.068, 9.274, 17.018], [1.288, 5.172, 15.353], [9.907, 8.266, 16.002], [2.176, 4.498, 15.029], [10.191, 2.391, 18.603], [3.352, 1.023, 12.056], [7.726, 7.724, 15.343], [0.402, 5.869, 15.684], [3.083, 7.72, 18.751], [4.937, 4.783, 15.943], [7.126, 8.428, 16.239], [10.847, 0.866, 17.052], [8.06, 8.997, 17.076], [7.174, 10.008, 12.024]]}, "run_times": ["melt and quench of 2 cells with the learned potential PET-MAD, 64 runs (166 atoms): 2,106 to 6,745 s each on 4 vCPUs (AMD EPYC, Intel Xeon).", "r²SCAN relaxation, 125 runs (166 atoms): 161 to 999 s each on 16 vCPUs (AMD EPYC, Intel Xeon).", "HSE06 single point, 4 runs (166 atoms): 435 to 1,223 s each on 16 vCPUs (AMD EPYC, Intel Xeon)."]}